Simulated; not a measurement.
{"formula": "C13H16N4O5", "space_group": "Cc", "property": "band gap", "method": {"name": "HSE06, without phonons or spin–orbit coupling, but for the values that name the coupling", "program": "dft", "known_error": ""}, "notes": ["Coordinates of k are in the reciprocal axes of the conventional cell."], "values": {"band_gap_eV": 3.95, "gap_type": "direct", "valence_top_at": "Γ", "conduction_bottom_at": "Γ", "least_direct_gap_eV": 3.95, "band_gap_with_spin_orbit_eV": 3.95}, "structure": {"cell": {"a": 10.885, "b": 8.611, "c": 14.327, "beta": 108.21}, "sites": [["C", "4a", 0, 0.0198, 0], ["C", "4a", 0.037, 0.241, 0.2268], ["C", "4a", 0.0529, 0.3587, 0.2967], ["C", "4a", 0.1124, 0.1083, 0.2522], ["C", "4a", 0.1416, 0.3426, 0.3902], ["C", "4a", 0.2016, 0.0888, 0.345], ["C", "4a", 0.2042, 0.2636, 0.7186], ["C", "4a", 0.2156, 0.2073, 0.4142], ["C", "4a", 0.2547, 0.3086, 0.0889], ["C", "4a", 0.282, 0.4704, 0.2052], ["C", "4a", 0.3533, 0.3971, 0.8569], ["C", "4a", 0.3648, 0.348, 0.2431], ["C", "4a", 0.4436, 0.3422, 0.3425], ["H", "4a", 0.0007, 0.4323, 0.8226], ["H", "4a", 0.0285, 0.1373, 0.0244], ["H", "4a", 0.0428, 0.4843, 0.5572], ["H", "4a", 0.0851, 0.0545, 0.5135], ["H", "4a", 0.1012, 0.0174, 0.1979], ["H", "4a", 0.1373, 0.2362, 0.759], ["H", "4a", 0.1549, 0.4335, 0.4449], ["H", "4a", 0.1525, 0.2864, 0.6418], ["H", "4a", 0.2209, 0.254, 0.0176], ["H", "4a", 0.2595, -0.0158, 0.3638], ["H", "4a", 0.2712, 0.1671, 0.7246], ["H", "4a", 0.353, 0.1012, 0.5128], ["H", "4a", 0.3926, 0.1437, 0.1649], ["H", "4a", 0.4384, 0.1318, -0.008], ["H", "4a", 0.4362, 0.4739, 0.0385], ["H", "4a", 0.4663, 0.2452, 0.6549], ["O", "4a", 0.0188, 0.2635, 0.8836], ["O", "4a", 0.2993, 0.1965, 0.5062], ["O", "4a", 0.3523, 0.2825, 0.9077], ["O", "4a", 0.4524, 0.0501, 0.0412], ["O", "4a", 0.4788, 0.0124, 0.7702], ["N", "4a", 0.2128, 0.4458, 0.1099], ["N", "4a", 0.2772, 0.4026, 0.7604], ["N", "4a", 0.3454, 0.2459, 0.1657], ["N", "4a", 0.4291, 0.474, 0.3951]], "relaxed_in": "r²SCAN+rVV10", "starting_structure": "a measured one from the Crystallography Open Database"}, "ground_state": {"method": "r²SCAN+rVV10", "program": "dft", "energy_above_hull_meV_per_atom": 166, "band_gap_eV": 3.15, "magnetic_order": "none"}, "notes_on_the_results": {"notes": ["The conduction bands are as low at the zone-boundary point k = (0.5, 0.5, 0), to within 0.01 eV.", "Spin–orbit coupling doesn't change the gap in r²SCAN on this structure, and so is taken not to change HSE06's."]}, "run_times": {"this_property": ["HSE06 single point with band energies (76 atoms, 9 k-points, bands at 5 k-points): 47 s on 16 vCPUs (Intel Xeon).", "r²SCAN single point, 2 runs (76 atoms): 8 s (16 k-points) and 40 s (72 k-points) on 16 vCPUs.", "r²SCAN single point with band energies, 2 runs (76 atoms, 16 k-points): 35 s (bands at 31 k-points) and 43 s (bands at 55 k-points) on 16 vCPUs (Intel Xeon).", "r²SCAN+SOC single point with band energies (76 atoms, 16 k-points, with a search for the band edges over many further k-points): 2.9 min on 16 vCPUs (Intel Xeon).", "Together these used 93 vCPU-minutes.", "Of these, the runs added for a study of the band edges with spin–orbit coupling (methods run: r²SCAN, r²SCAN+SOC) used 81 vCPU-minutes.", "A calculation may also rest on runs that weren't added for it."]}}